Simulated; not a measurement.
{"reaction": "[FeF₃(H₂O)₃] + F⁻ ⇌ [FeF₄(H₂O)₂]⁻ + H₂O", "what": "Binding of F⁻, to give Fe(III) with 4 × fluoride, at a net charge of −1", "ligand": {"name": "fluoride", "as_a_neutral_molecule": "HF", "SMILES_without_its_movable_protons,_and_with_its_donors_numbered": "[F-:1]"}, "about": "An equilibrium in water at 25 °C and infinite dilution, of the sort that decides what wet etches, cleans and polishes dissolve and keep in solution. A complex here has one central atom, and is given in its lowest form found, with whatever number of bound waters that has. Ions and ligands are crossed to fill series, so many of these species would really precipitate, polymerise or react further, or form too slowly to be seen, and none of that is considered.", "series": ["Binding of F⁻, to give M(III) with 4 × fluoride, at a net charge of −1", "Binding of L, with a charge of −1, to give Fe(III) with 4 × L, at a net charge of −1", "Binding of F⁻, to give Fe(III) with n × fluoride, at a net charge of +3 − n"], "method": {"solvent": "There are two models of the water, both inside a continuum. The fuller one gives each solute 12 explicit outer waters, beyond any that are bound to its centre. The other has no outer waters. The continuum has no hydrogen bonds, and hydrates small or highly charged ions too weakly, so without outer waters a reaction that neutralises charge is often too favourable by many powers of ten.", "structures": "The learned potential OrbMol-v2, with a cheap continuum and corrections from DFT, searched the number of bound waters, the donors, the protons' places, the shape and the conformation. The lowest forms were then relaxed in B3LYP-D4 by PySCF, in C-PCM water with SMD's radii, with def2-SVP on H to F, def2-TZVP on heavier atoms (less the main groups' f functions), and diffuse functions on N, chalcogens and halogens. They were ranked by their free energy in ωB97M-V, the main method, less 8 kJ/mol for each bound water, which is our estimate of its gain from outer waters. The lowest was given outer waters, as were any close second and any likely form with one or two more bound waters, which may last only among outer ones. The lowest of those was then taken, by that method and the potential's vibrations, or by DFT's own where those were in doubt. It's used in every method. The model with no outer waters uses the form from which that cluster was begun, which needn't be its own lowest. Except under its clusters, a species is described below as it is with no outer waters.", "outer_waters": "The learned potential searched about 250 arrangements of the outer waters on that form, and B3LYP-D4 relaxed the whole of the likeliest cluster in which the solute keeps its protons and ligands. Its vibrations are from one-sided differences of DFT's forces, less the potential's estimate of their anharmonic error. A solute X has the chemical potential of X(H₂O)₁₂, less that of (H₂O)₁₂ at a twelfth of the liquid's concentration. One minimum so stands for the liquid's many arrangements. Bound waters may come off as it relaxes, which leaves more than 12 outer ones, and those further ones are subtracted at water's own chemical potential. The solute's conformation isn't searched again among the waters, so it may keep an inner hydrogen bond that they would really open. A free ligand, or an ion with only water's ligands, usually has the mean of two or three independent searches. Any CCSD(T) value with outer waters is ωB97M-V's, plus what CCSD(T) changes in the reaction without them, in which each proton is for this counted as H₃O⁺ less H₂O. There is none if a species has another form among the waters.", "free_energies": "All methods share the terms for nuclear motion: a rigid rotor with B3LYP-D4's unscaled harmonic vibrations, from differences of its forces, with Grimme's free-rotor entropy for modes under about 100 cm⁻¹. Small imaginary wavenumbers, which waters' nearly free turns often give, count as real. The terms include the spin's multiplicity and the symmetry number, which for a complex and its clusters is that of its donors on the nearest ideal polyhedron, halved if it's chiral and its ligand isn't. A linear complex has the whole molecule's, if that is larger. Other forms, conformers and orbital degeneracy aren't counted. Solutes are at 1 mol/L, and water is the pure liquid.", "stand_ins": "So it searched again, with a closed-shell element standing in for the centre, for the forms of [FeF₃(H₂O)₃], and for the forms and outer waters of [FeF₄(H₂O)₂]⁻. DFT relaxed both results with the real element, and the second was taken if it was clearly lower or a new form.", "energies": "Final energies are single points by PySCF, in the def2-TZVPD basis with density fitting, in SMD's continuum of water at 25 °C, with SMD18's radii for Br and I and at least 2 Å for each metal. Elements past Kr have def2's scalar-relativistic core potentials, and there is no other relativity, no spin–orbit coupling and no counterpoise correction. The second continuum is C-PCM, with 1.2 times the van der Waals radii (1.32 Å for H, and at least 2.4 Å for metals) and no surface tensions. The values in a vacuum are on the same structures. There most ions with two or more negative charges don't bind their last electrons, which only the basis holds in. Open shells are unrestricted. Several fillings of the centre's open shell were tried where its levels lie close.", "water": "With outer waters, a water molecule's chemical potential is the step from (H₂O)₁₂ to (H₂O)₁₃, by the means of about 16 searches of each. Without them, it's that of one molecule in the continuum, at 55.34 mol/L.", "properties": "Charges, spins and Wiberg's bond orders are of ωB97M-V's orbitals in SMD, in intrinsic atomic orbitals that are built on the free atoms' Hartree–Fock orbitals. The frontier levels are that calculation's too, where the lowest empty one is often a diffuse state, and the dipole is about the centre of mass.", "tests": "Of 464 species that were searched again with twice the starts, 13 came out over 14 kJ/mol lower with outer waters, which is 2.5 powers of ten in a constant, and 13 as much higher. The largest fall was 25 kJ/mol. Of 925 searches of outer waters on ions that had several, 1 ended over 25 kJ/mol above their middle one, or the lower of two. Such a stray is left out, but wouldn't be noticed in a complex with a ligand, which nearly always has only one. In 189 reactions with no outer waters, ωB97M-V/def2-QZVPPD was 2.9 kJ/mol from the main method on average (4.2% of their free energies' mean size). In 189 reactions with no outer waters, ωB97M-V by Psi4 was 0.9 kJ/mol from the main method on average (1.3% of their free energies' mean size).", "runs": "The runs below include those on rival forms, whose warnings needn't apply to the forms that are used."}, "results": [{"model": "with 12 outer waters", "equation": "[FeF₃(H₂O)₃] + F⁻ ⇌ [FeF₄(H₂O)₂]⁻ + H₂O", "known_error": "Against 553 binding constants that were measured, or follow from measured constants, ωB97M-V's values with 12 outer waters were 2.5 powers of ten off on average (50% of their mean size), with a mean error of +1.8. The other methods' average misses were: PBE0-D3(BJ) 3.3, r²SCAN-D4 2.9, CCSD(T) 2.5 (on 131). Between like-charged cases that differ only in the ion or the ligand, the 2741 changes were off by 67% of their measured mean size, and 92% of the 1754 of a power of ten or more had the right sign. Within one oxidation state, the 2708 changes were off by 67% of their measured mean size, and 92% of the 1736 of a power of ten or more had the right sign. The check of ωB97M-V, whose marks were 2 powers of ten, 50% and 85%, was missed. For the 270 with a ligand that we class, like this one, as binding by one donor, the mean error was +0.3, with a standard deviation of 1.9. For the 16 with this case's charges, the mean error was −0.1, with a standard deviation of 2.0. For the 19 with this ion, the mean error was +2.4, with a standard deviation of 4.2. For the 44 with this ligand, the mean error was +0.1, with a standard deviation of 1.5.", "scatter": "Independent searches of one solute's outer waters scatter by about 6 kJ/mol, which here is a standard deviation of about 1.5 in the value.", "log₁₀ K of binding": {"ωB97M-V": 2.2, "PBE0-D3(BJ)": 1.5, "r²SCAN-D4": 1.8}, "agreement": "The 3 methods agree in sign, and span 0.7, or 32% of ωB97M-V's value. They share the structures and the model of the water, whose errors aren't in that spread."}, {"model": "with no outer waters", "equation": "[FeF₃(H₂O)₃] + F⁻ ⇌ [FeF₄(H₂O)₂]⁻ + H₂O", "known_error": "Against 553 binding constants that were measured, or follow from measured constants, ωB97M-V's values with no outer waters were 9.3 powers of ten off on average (185% of their mean size), with a mean error of +9.3. The other methods' average misses were: PBE0-D3(BJ) 10.0, r²SCAN-D4 10.1, LC-ωPBE-D3(BJ) 10.4, CCSD(T) 9.1 (on 188). Between like-charged cases that differ only in the ion or the ligand, the 2741 changes were off by 121% of their measured mean size, and 93% of the 1754 of a power of ten or more had the right sign. Within one oxidation state, the 2708 changes were off by 120% of their measured mean size, and 93% of the 1736 of a power of ten or more had the right sign. The check of ωB97M-V, whose marks were 2 powers of ten, 50% and 85%, was missed. For the 270 with a ligand that we class, like this one, as binding by one donor, the mean error was +6.9, with a standard deviation of 5.1. For the 16 with this case's charges, the mean error was +8.7, with a standard deviation of 4.2. For the 19 with this ion, the mean error was +18.2, with a standard deviation of 9.7. For the 44 with this ligand, the mean error was +14.4, with a standard deviation of 3.7.", "log₁₀ K of binding": {"ωB97M-V": 15.8, "PBE0-D3(BJ)": 15.6, "r²SCAN-D4": 16.5, "LC-ωPBE-D3(BJ)": 15.0}, "agreement": "The 4 methods agree in sign, and span 1.5, or 9% of ωB97M-V's value. They share the structures and the model of the water, whose errors aren't in that spread.", "in_another_continuum": {"ωB97M-V in C-PCM": 17.1}}], "free_energy's_parts_kJ_per_mol": {"ωB97M-V energy in a vacuum": -285.5, "ωB97M-V SMD solvation": 202.4, "B3LYP-D4 nuclear motion, with spin and symmetry": -7.0, "total with no outer waters": -90.0, "ωB97M-V change to the model with outer waters": 77.2, "total with 12 outer waters": -12.8}, "species": [{"species": "[FeF₃(H₂O)₃]", "spin": "sextet", "spins_tried": ["sextet"], "ωB97M-V_⟨S²⟩": 8.755, "coordination_number": 6, "shape": "octahedral", "opposite_each_other": ["F and H₂O", "F and H₂O", "F and H₂O"], "bonds_to_the_centre": [{"donor": "F", "B3LYP-D4_lengths_Å": [1.87, 1.87, 1.87], "ωB97M-V_bond_orders": [0.42, 0.42, 0.41]}, {"donor": "H₂O", "B3LYP-D4_lengths_Å": [2.179, 2.18, 2.182], "ωB97M-V_bond_orders": [0.16, 0.16, 0.16]}], "ωB97M-V_charges_e": {"Fe": 1.96, "F, on average": -0.75, "H₂O, on average": 0.09}, "ωB97M-V_spin_on_the_centre": 4.34, "most_positive_proton": {"on": "O", "ωB97M-V_charge_e": 0.436, "B3LYP-D4_bond_length_Å": 0.972}, "ωB97M-V_levels_eV": {"highest filled": -11.513, "lowest empty": -0.619}, "ωB97M-V_dipole_D": 18.07, "ωB97M-V_SMD_solvation_energy_kJ_per_mol": -244.0, "B3LYP-D4_zero_point_energy_kJ_per_mol": 207.5, "symmetry_number": 3, "searched": {"relaxations by the learned potential": 528, "constitutions ranked by DFT": 21, "forms that DFT began to relax": 18}, "other_forms": [{"form": "[FeF₃(H₂O)₂]", "spin": "sextet", "shape": "trigonal bipyramidal", "donors": {"F": 3, "H₂O": 2}, "free_energy_above_it_with_no_outer_waters_kJ_per_mol": {"ωB97M-V": 9.1, "PBE0-D3(BJ)": 3.5, "r²SCAN-D4": 8.9, "LC-ωPBE-D3(BJ)": 2.2}}], "its_clusters_with_outer_waters": [{"hydrogen_bonds_given_to_the_outer_waters": 6, "hydrogen_bonds_taken_from_them": 5, "ωB97M-V_charge_on_them_e": 0.23, "B3LYP-D4_bonds_to_the_centre_Å": {"F": [1.911, 1.912, 1.923], "H₂O": [2.064, 2.12, 2.146]}, "ωB97M-V_chemical_potential_less_that_with_no_outer_waters_kJ_per_mol": -33.9}]}, {"species": "F⁻", "spin": "singlet", "ωB97M-V_most_negative_donor's_charge_e": -1.0, "ωB97M-V_levels_eV": {"highest filled": -10.196, "lowest empty": 3.901}, "ωB97M-V_dipole_D": 0.0, "ωB97M-V_SMD_solvation_energy_kJ_per_mol": -358.7, "B3LYP-D4_zero_point_energy_kJ_per_mol": 0.0, "symmetry_number": 1, "its_clusters_with_outer_waters": [{"hydrogen_bonds_given_to_the_outer_waters": 0, "hydrogen_bonds_taken_from_them": 5, "ωB97M-V_charge_on_them_e": -0.36, "ωB97M-V_chemical_potential_less_that_with_no_outer_waters_kJ_per_mol": -73.5}, {"hydrogen_bonds_given_to_the_outer_waters": 0, "hydrogen_bonds_taken_from_them": 4, "ωB97M-V_charge_on_them_e": -0.35, "ωB97M-V_chemical_potential_less_that_with_no_outer_waters_kJ_per_mol": -68.4}, {"hydrogen_bonds_given_to_the_outer_waters": 0, "hydrogen_bonds_taken_from_them": 4, "ωB97M-V_charge_on_them_e": -0.33, "ωB97M-V_chemical_potential_less_that_with_no_outer_waters_kJ_per_mol": -70.5}]}, {"species": "[FeF₄(H₂O)₂]⁻", "spin": "sextet", "spins_tried": ["sextet"], "ωB97M-V_⟨S²⟩": 8.755, "coordination_number": 6, "shape": "octahedral", "opposite_each_other": ["F and F", "F and H₂O", "F and H₂O"], "bonds_to_the_centre": [{"donor": "F", "B3LYP-D4_lengths_Å": [1.892, 1.893, 1.909, 1.909], "ωB97M-V_bond_orders": [0.38, 0.38, 0.34, 0.34]}, {"donor": "H₂O", "B3LYP-D4_lengths_Å": [2.247, 2.248], "ωB97M-V_bond_orders": [0.14, 0.14]}], "ωB97M-V_charges_e": {"Fe": 1.97, "F, on average": -0.78, "H₂O, on average": 0.07}, "ωB97M-V_spin_on_the_centre": 4.35, "most_positive_proton": {"on": "O", "ωB97M-V_charge_e": 0.427, "B3LYP-D4_bond_length_Å": 0.971}, "ωB97M-V_levels_eV": {"highest filled": -10.831, "lowest empty": -0.142}, "ωB97M-V_dipole_D": 13.6, "ωB97M-V_SMD_solvation_energy_kJ_per_mol": -369.4, "B3LYP-D4_zero_point_energy_kJ_per_mol": 144.5, "symmetry_number": 2, "searched": {"relaxations by the learned potential": 704, "constitutions ranked by DFT": 17, "forms that DFT began to relax": 16}, "other_forms": [{"form": "[FeF₄(H₂O)]⁻", "spin": "sextet", "shape": "trigonal bipyramidal", "donors": {"F": 4, "H₂O": 1}, "free_energy_above_it_with_no_outer_waters_kJ_per_mol": {"ωB97M-V": 1.9, "PBE0-D3(BJ)": -4.5, "r²SCAN-D4": 0.8, "LC-ωPBE-D3(BJ)": -5.8}}, {"form": "[FeF₄]⁻", "spin": "sextet", "shape": "tetrahedral", "donors": {"F": 4}, "free_energy_above_it_with_no_outer_waters_kJ_per_mol": {"ωB97M-V": -1.9, "PBE0-D3(BJ)": -13.7, "r²SCAN-D4": -2.8, "LC-ωPBE-D3(BJ)": -17.3}}], "B3LYP-D4_harmonic_wavenumbers_cm⁻¹": "47 100 110 116 119 160 174 194 195 205 213 226 243 386 417 439 463 479 505 517 551 1559 1567 3752 3755 3830 3832", "B3LYP-D4_atoms_Å": "Fe 0.000 0.000 0.000; F 0.370 1.212 -1.406; F -1.875 -0.154 -0.324; F 1.808 -0.521 0.326; F -0.118 1.275 1.394; O -0.429 -1.619 1.497; O 0.096 -1.691 -1.478; H 0.291 -2.270 1.547; H 0.785 -2.334 -1.242; H -1.222 -2.129 1.265; H -0.732 -2.198 -1.503", "its_clusters_with_outer_waters": [{"hydrogen_bonds_given_to_the_outer_waters": 4, "hydrogen_bonds_taken_from_them": 6, "ωB97M-V_charge_on_them_e": -0.06, "B3LYP-D4_bonds_to_the_centre_Å": {"F": [1.921, 1.921, 1.946, 1.957], "H₂O": [2.107, 2.117]}, "ωB97M-V_chemical_potential_less_that_with_no_outer_waters_kJ_per_mol": -36.6}], "the_first_cluster's_B3LYP-D4_atoms_Å": "Fe 0.000 0.000 0.000; F 0.425 1.649 -0.890; F -1.723 -0.126 -0.840; F 1.794 -0.040 0.780; F -0.780 0.874 1.555; O -0.248 -1.837 1.002; O 0.729 -1.107 -1.650; H 0.386 -2.567 0.771; H 1.648 -1.469 -1.566; H -1.145 -2.230 1.146; H 0.166 -1.900 -1.876; O 4.562 1.773 -2.081; H 3.649 1.745 -2.467; H 5.147 1.499 -2.803; O -0.746 -3.285 -2.246; H -0.408 -4.005 -1.692; H -1.636 -3.063 -1.866; O -1.899 -0.481 5.170; H -1.032 -0.142 4.821; H -1.736 -1.410 5.390; O 3.166 -2.265 -1.330; H 3.645 -2.617 -2.094; H 3.733 -1.543 -0.941; O 1.608 -3.706 0.443; H 1.268 -4.488 -0.017; H 2.214 -3.272 -0.203; O -2.779 -2.681 1.535; H -2.972 -1.818 1.997; H -2.891 -3.377 2.199; O 4.312 -0.165 -0.123; H 4.443 0.532 -0.810; H 3.416 0.005 0.245; O 1.995 1.678 -3.023; H 1.850 0.827 -3.465; H 1.397 1.652 -2.235; O 0.319 0.594 4.015; H 1.054 -0.039 3.851; H -0.054 0.750 3.119; O -3.088 -2.363 -1.212; H -2.661 -1.476 -1.135; H -3.128 -2.654 -0.276; O 2.314 -1.163 3.143; H 2.165 -0.800 2.239; H 3.218 -0.900 3.372; O -3.033 -0.242 2.636; H -2.726 -0.345 3.568; H -2.274 0.195 2.190"}], "run_times": ["a search by a learned potential (OrbMol-v2, with a cheap continuum), with single points by B3LYP-D4 in C-PCM water in PySCF, 3 runs (3 to 16 atoms): 18 to 155 s each on 8 vCPUs (AMD EPYC).", "relaxation of the likeliest forms by B3LYP-D4 in C-PCM water, in PySCF, 4 runs (11 to 13 atoms): 256 to 530 s each on 8 vCPUs (AMD EPYC, Intel Xeon).", "a search by a learned potential (OrbMol-v2, with a cheap continuum), with single points and forces by B3LYP-D4 in C-PCM water in PySCF, 2 runs (11 to 16 atoms): 159 to 168 s each on 8 vCPUs (AMD EPYC, Intel Xeon).", "a search by a learned potential (OrbMol-v2, with a cheap continuum and a closed-shell stand-in for the centre), with single points and forces by B3LYP-D4 in C-PCM water in PySCF, 2 runs (11 to 13 atoms): 101 to 133 s each on 8 vCPUs (AMD EPYC, Intel Xeon).", "relaxation of the likeliest forms by B3LYP-D4 in C-PCM water, in PySCF, 2 runs (3 to 5 atoms): 17 to 39 s each on 4 vCPUs (AMD EPYC).", "vibrations by B3LYP-D4 in C-PCM water, in PySCF, 4 runs (3 to 10 atoms): 5 to 228 s each on 4 vCPUs (AMD EPYC, Intel Xeon).", "def2-TZVPD single points in PySCF, in four functionals in SMD water, and in ωB97M-V also in C-PCM and a vacuum, 10 runs (1 to 13 atoms): 8 to 420 s each on 4 vCPUs (AMD EPYC).", "vibrations by B3LYP-D4 in C-PCM water, in PySCF, 2 runs (11 to 13 atoms): 123 to 195 s each on 16 vCPUs (AMD EPYC, Intel Xeon).", "a search of outer waters by a learned potential (OrbMol-v2, with a cheap continuum), 6 runs (37 to 49 atoms): 409 to 938 s each on 32 vCPUs (AMD EPYC).", "relaxation with outer waters by B3LYP-D4 in C-PCM water, in PySCF, 8 runs (37 to 49 atoms): 219 to 1,840 s each on 16 vCPUs (AMD EPYC, Intel Xeon).", "vibrations with outer waters by B3LYP-D4 in C-PCM water, in PySCF, 8 runs (37 to 49 atoms): 590 to 1,951 s each on 32 vCPUs (AMD EPYC).", "def2-TZVPD single points in PySCF, in three functionals in SMD water, 3 runs (41 to 49 atoms): 985 to 1,399 s each on 16 vCPUs (Intel Xeon).", "single point by B3LYP-D4 in C-PCM water, in PySCF (1 atoms): 10 s on 4 vCPUs (AMD EPYC).", "def2-TZVPD single points in PySCF, in three functionals in SMD water, 3 runs (37 atoms): 510 to 528 s each on 8 vCPUs (AMD EPYC).", "a search by a learned potential (OrbMol-v2, with a cheap continuum and a closed-shell stand-in for the centre), with single points by B3LYP-D4 in C-PCM water in PySCF (8 atoms): 58 s on 8 vCPUs (Intel Xeon).", "a search of outer waters by a learned potential (OrbMol-v2, with a cheap continuum), with a closed-shell stand-in for the centre, 2 runs (41 to 47 atoms): 404 to 1,142 s each on 32 vCPUs (AMD EPYC, Intel Xeon)."]}